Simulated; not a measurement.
{"formula": "GaAl", "space_group": "P-1", "property": "Bader charges", "method": {"name": "r²SCAN, with Bader's analysis of the density", "program": "our DFT code", "known_error": "In our tests on over 100 crystals, our DFT code's and VASP's mean charges of an element differed by 0.01 e in the median, and by about 0.3 e at most, in perchlorates, where our DFT code's match a calculation with all the electrons."}, "notes": ["A Bader charge is not an oxidation state: in a salt it's usually smaller, and in an alloy it also counts how the atoms share the space.", "Our own script averages the atoms' charges, and gives any maximum of the density on a bond between two like atoms of a non-metal or metalloid to those atoms.", "Electrons between the atoms, as in an electride, count as an atom's unless the density has a maximum there.", "The remaining notes are on the crystal's structure and ground state.", "The crystal's structure is within 0.1 Å of space group C2/m."], "values": {"mean_charges_e": {"Ga": -0.53, "Al": 0.53}, "mean_basin_volumes_Å3": {"Ga": 19.0, "Al": 14.1}}, "structure": {"cell": {"a": 2.9, "b": 4.835, "c": 5.014, "alpha": 100.01, "beta": 106.4, "gamma": 90.45}, "sites": [["Ga", "2i", 0.1211, 0.3618, 0.2427], ["Al", "2i", 0.3722, 0.1331, 0.7452]], "relaxed_in": "r²SCAN", "starting_structure": "a calculated one from the Alexandria database"}, "ground_state": {"method": "r²SCAN", "program": "our DFT code", "energy_above_hull_meV_per_atom": 92, "magnetic_order": "none"}, "run_times": {"this_property": ["Our DFT code, r²SCAN single point with Bader charges (4 atoms, 3,300 k-points): 7 s on 16 vCPUs (AMD EPYC)."]}}